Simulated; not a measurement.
{"property": "migration barrier, by several methods", "host": "Ga2O3", "host_structure": "β-phase", "defect": "interstitial Al", "charge": 3, "unpaired_electrons": 0, "definition": "The highest point of the lowest path that was found on which the guest can travel without end in at least one direction, counted from the defect's lowest form (a form is a relaxed local minimum), at a fixed charge and spin. As for diffusion in equilibrium, the path needn't pass through that form, though a guest that starts there has to get out of it first. The guest may take a host atom's site while that atom stays beside it (within 3.3 Å for the lowest form, unless the path has a lower one, and about 4.5 Å on the way, or 0.3 Å more in the larger cell). It leaves out the energy to form the defect, and any trapping at others. That path is r²SCAN's, for travel along [0 0 1]. A rough first look in r²SCAN tried the charges +3 and +1. This one was taken as the lowest of those over part of the gap. It needn't be the stable one at a given Fermi level.", "in_every_method": "The structures are r²SCAN's, in fixed supercells on the host's r²SCAN lattice, and the other methods' values are at those. A method shares the doubts of those that it builds on. There is no zero-point, thermal or spin–orbit term, and the two functionals have no added dispersion term. The values are for supercells with no spin polarisation, and a state with opposite moments on two parts of the defect can be lower. A charged cell has a uniform background, and no correction, which would nearly cancel in a barrier.", "check_against_measurements": "The only measured barriers of interstitials in oxides were of H, Li and He in TiO₂, SnO₂ and In₂O₃. The methods agreed far better with each other than with those. The search can miss a lower form or path, which no later method would mend, and a measured barrier can include trapping or be along a harder direction.", "methods": [{"method": "r²SCAN", "program": "dft", "how": "Plane-wave PAW DFT, on the host's r²SCAN lattice, with the supercell fixed and all atoms free. Forms were relaxed from many starts and joined by climbing-image elastic bands, in r²SCAN at 420 eV, in 90 sites with one mean-value k-point. The search then went on from its low forms and hops in 240 sites with one mean-value k-point. In all it took 176 relaxations and 133 bands in r²SCAN. r²SCAN's barrier is from single points on the deciding structures, at 520 eV with 2×2×2 k-points. Those runs were made earlier, and aren't among the times below.", "known_error": "It missed 5 measured barriers in oxides by 0.42 eV on average (at worst 1.16 too low).", "barrier_eV": 0.75}, {"method": "HSE06", "program": "dft", "how": "r²SCAN's value, plus the change from r²SCAN to HSE06 in self-consistent single points, in 90 sites at 520 eV with one mean-value k-point.", "known_error": "It missed 5 measured barriers in oxides by 0.44 eV on average (at worst 1.17 too low).", "barrier_eV": 0.82}, {"method": "RPA+ on r²SCAN's orbitals", "program": "dft", "how": "r²SCAN's value, plus the change from r²SCAN to exact exchange with random-phase correlation and a local short-range correction, evaluated once on r²SCAN's orbitals. That is for the whole cell of 90 sites at 500 eV, without the cores' correlation, at the one k-point (½, ½, 0).", "known_error": "It missed 5 measured barriers in oxides by 0.47 eV on average (at worst 1.16 too low). Another k-point moved its change by up to 0.24 eV in a test with a small gap, and by 0.03 or less in four others.", "barrier_eV": 0.74, "each_run_with_its_scf": ["23.6 minutes on 32 vCPUs, with 22 GiB", "22.3 minutes on 32 vCPUs, with 22 GiB"]}, {"method": "RPA+ on HSE06's orbitals", "program": "dft", "how": "HSE06's value, plus the change from HSE06 to exact exchange with random-phase correlation and a local short-range correction, evaluated once on HSE06's orbitals. That is for the whole cell of 90 sites at 500 eV, without the cores' correlation, at the one k-point (½, ½, 0).", "known_error": "It missed 5 measured barriers in oxides by 0.47 eV on average (at worst 1.16 too low). Other k-points moved its change by up to 0.05 eV in five hops in Si and Ge.", "barrier_eV": 0.75, "each_run_with_its_scf": ["26.0 minutes on 32 vCPUs, with 32 GiB", "27.3 minutes on 32 vCPUs, with 32 GiB"]}, {"method": "CCSD(T) embedded in RPA+", "program": "dft", "how": "The value in RPA+ on HSE06's orbitals, plus the change when coupled cluster with singles, doubles and perturbative triples replaces it for 56 electrons on and around 1 Al and 7 O, in the same cell and at the same k-point. It keeps about 8 to 11 virtual natural orbitals for each occupied one, with an MP2 correction for more. The rest of the crystal stays in RPA+.", "known_error": "It missed 5 measured barriers in oxides by 0.46 eV on average (at worst 1.13 too low). A larger region or more virtual orbitals moved it by up to 0.03 eV in five simple closed-shell hops.", "barrier_eV": 0.75, "each_run_with_its_scf_and_rpa": ["57.5 minutes on 32 vCPUs, with 36 GiB", "57.4 minutes on 32 vCPUs, with 36 GiB"]}], "warnings_in_those_runs": {"correlation_precision": "With these settings, the correlated method runs partly below double precision."}, "structures": {"about": "r²SCAN's places in the smaller cell, in Å, of the atoms near the change, at the minimum and then at the saddle, where like atoms are paired by nearness. The saddle needn't lie beside the minimum, so the arrows needn't show a single hop, and an atom's periodic image may be nearer to the guest than the place that is shown. A star marks CCSD(T)'s region.", "unit_cell_ang": [[12.255, 0.0, 0.0], [0.0, 3.039, 0.0], [-1.386, 0.0, 5.64]], "supercell_ang": [[0.0, -9.117, 0.0], [7.513, -4.558, -5.64], [10.869, 0.0, 5.64]], "atoms": ["Al* 0.00 0.00 0.00 → -0.55 0.00 1.31", "O* -0.15 1.44 1.03 → -0.07 1.61 1.00", "O* -0.15 -1.44 1.03 → -0.07 -1.61 1.00", "O* -2.85 0.00 2.16 → -2.22 0.00 1.98", "O* -1.57 0.00 -0.92 → -1.58 0.00 -0.83", "O* 1.88 0.00 0.20 → 2.08 0.00 0.22", "O* 0.59 -1.34 -1.65 → 0.62 -1.50 -1.85", "O* 0.59 1.34 -1.65 → 0.62 1.50 -1.85", "O 1.56 0.00 2.80 → 1.34 0.00 2.65", "Ga 1.92 0.00 -1.67 → 1.64 0.00 -1.56", "Ga -2.88 0.00 0.34 → -3.03 0.00 0.29", "Ga 1.73 1.57 1.53 → 1.82 1.57 1.38", "Ga 1.73 -1.57 1.53 → 1.82 -1.57 1.38", "O -0.80 -1.53 3.80 → -0.74 -1.51 3.78", "O -0.80 1.53 3.80 → -0.74 1.51 3.78", "Ga 0.18 0.00 4.06 → 0.25 0.00 4.19", "Ga -1.29 1.57 -2.29 → -1.29 1.52 -2.15", "Ga -1.29 -1.57 -2.29 → -1.29 -1.52 -2.15", "Ga -1.12 2.98 0.78 → -1.17 3.05 0.76", "Ga -1.12 -2.98 0.78 → -1.17 -3.05 0.76"]}, "run_times": ["r²SCAN single point, in the DFT code, 2 runs (91 atoms): 10 to 11 s each on 16 vCPUs (AMD EPYC).", "HSE06 single point, in the DFT code, 2 runs (91 atoms): 41 to 47 s each on 16 vCPUs (AMD EPYC).", "RPA+ single point on r²SCAN's orbitals, in the DFT code, 2 runs (91 atoms): 1,339 to 1,418 s each on 32 vCPUs (AMD EPYC).", "RPA+ single point on HSE06's orbitals, in the DFT code, 2 runs (91 atoms): 1,563 to 1,640 s each on 32 vCPUs (AMD EPYC).", "CCSD(T) within RPA+ single point on HSE06's orbitals, in the DFT code, 2 runs (91 atoms): 3,443 to 3,449 s each on 32 vCPUs (AMD EPYC)."]}